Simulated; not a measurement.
{"formula": "CaLa2FeO6", "space_group": "C2/m", "property": "electronic permittivity and Born charges", "method": {"name": "HSE06 perturbation theory, with the ions held, on the structure from r²SCAN+U (U = 2.5 eV on Fe), in its magnetic order and averaged over that order's domains", "program": "dft", "known_error": "In our tests of HSE06 on 15 magnetic insulators, beside four in which it gave no value or didn't finish, the electronic permittivity was typically 6% from the measured one, and no crystal's mean error was much over 10%, except in two compounds of Eu, whose values were 20 and 51% too high."}, "notes": ["The indices and the reflectance, at normal incidence, hold well below the gap and above the vibrations, and the polarisability is by Clausius and Mossotti's relation. A single permittivity is a mean over directions, and the single index and the reflectance follow from the mean electronic permittivity. The principal indices are listed lowest first, and the birefringence is their spread.", "Tensors have x along a and y in the plane of a and b, and a Born tensor is that of the atom at its site's listed position, with a row for each direction of the field. An element's sites are numbered in the structure's order.", "The structure's stability wasn't tested in HSE06.", "The remaining notes are on the crystal's structure and ground state.", "In our tests on oxides, the gap in r²SCAN with a U missed measured ones by 0.5 eV on average, and was about as often too wide as too narrow.", "r²SCAN+U can choose the wrong magnetic order, or give one to a crystal that really has none."], "caution": "Some of these results are doubtful; see the notes after them.", "structure": {"cell": {"a": 9.909, "b": 5.538, "c": 5.704, "beta": 121.24}, "sites": [["Ca", "2a", 0, 0, 0], ["La", "4i", 0.2426, 0, 0.7312], ["Fe", "2d", 0, 0.5, 0.5], ["O", "4i", 0.2621, 0, 0.1514], ["O", "8j", 0.0621, 0.2654, 0.3408]], "relaxed_in": "r²SCAN+U (U = 2.5 eV on Fe)", "starting_structure": "a calculated one from the Materials Project"}, "values": {"electronic_permittivity": 4.91, "refractive_index": 2.21, "principal_refractive_indices": [2.116, 2.237, 2.288], "birefringence": 0.173, "reflectance_below_the_gap": 0.143, "electronic_polarisability_Å3_per_formula_unit": 18.1, "electronic_permittivity_tensor": [[4.92, 0, -0.38], [0, 5.0, 0], [-0.38, 0, 4.8]], "born_charges_e": [{"site": "Ca", "mean": 2.84, "tensor": [[2.67, 0, -0.52], [0, 2.78, 0], [0.12, 0, 3.05]]}, {"site": "La", "mean": 4.15, "tensor": [[4.0, 0, -0.19], [0, 4.08, 0], [-0.77, 0, 4.36]]}, {"site": "Fe", "mean": 4.05, "tensor": [[4.35, 0, -0.42], [0, 4.04, 0], [0.23, 0, 3.75]]}, {"site": "O1", "mean": -2.66, "tensor": [[-2.38, 0, -0.08], [0, -2.14, 0], [-0.04, 0, -3.45]]}, {"site": "O2", "mean": -2.47, "tensor": [[-2.57, 0.68, 0.37], [0.72, -2.68, -0.31], [0.32, -0.31, -2.16]]}]}, "ground_state": {"method": "r²SCAN+U", "program": "dft", "energy_above_hull_meV_per_atom": 71, "magnetic_order": "antiferromagnetic"}, "notes_on_the_results": {"notes": ["Where the gap without exact exchange is narrow or closed, as it is here, HSE06's electronic permittivity can be far off.", "The remaining notes are on the crystal's structure and ground state.", "The crystal's relaxation began in space group P-1 with 10 atoms in the primitive cell, and ended within 0.03 Å of the higher symmetry of space group C2/m."]}, "run_times": {"this_property": ["HSE06 single point (20 atoms, 32 k-points, spin-polarised): 6.0 min on 16 vCPUs (AMD EPYC).", "HSE06 DFPT permittivity and Born charges with their ground state (20 atoms, 32 k-points, further k-points of its own for the field's response, spin-polarised): 14 min on 32 vCPUs (Intel Xeon).", "Together these used 8.8 vCPU-hours."]}}